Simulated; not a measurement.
{"material": "Al(111) on KBr(110) (rock salt structure)", "family": "metal films on oxides and halides", "design": {"metal": "Al(111)", "substrate": "KBr(110)"}, "interface": "Al(111) on KBr(110) (rock salt structure)", "metal_structure": "fcc", "model": "A clean film on a clean face, at 0 K. It is strained to a common cell with at least six of its atoms to a layer, and never to a smaller one or a multiple of that, even where the two lattices match, so it usually meets the face at many different sites. The work of adhesion is the work to part them, or twice the metal's surface energy if that is less. The contact angle follows from it by the Young–Dupré equation.", "method": "r²SCAN+rVV10 with PAW, in the DFT code. The learned potential PET-MAD searched for the face's reconstruction and the film's placing, and DFT relaxed the lowest that it found, with the ceramic's lower half held and the film's outer layers rigid. There is no dipole correction. The metal's surface energy is for the film's own strain, by r²SCAN+rVV10, with its own PAW datasets and a smooth cutoff centred on 300 eV. The crystal was strained in the plane as the film is, and its planes' spacing was relaxed. A slab of eight such planes, with one cell in the plane and so no room to reconstruct, was relaxed along its normal, and counted from that crystal. Left free, its planes had moved sideways by under 0.5 Å. With no strain that method gives 1.06 J/m², against 1.03 at 450 eV in the DFT code. Each material's crystal and the ceramic's surface energy were calculated once beforehand, and aren't among this design's timed runs. The crystals are from the DFT code, and a surface energy whose method isn't given above is from the DFT code.", "check_against_measurements": {"summary": "The work of adhesion was compared with published wetting, mostly read at second hand (Harding 1970, Ogino 1973, Li 1992, Gladkikh 2015, and others). Nearly all is of liquid drops, whose works were divided by 0.78, the median ratio of the liquids' measured tensions to the calculated surface energies. On 46 pairs, changes were 0.73 J/m² off, against 0.84 for predicting none, but changes of substrate alone were no better than predicting none, and Fe, Co and Ni on silica came out about 1 J/m² too low. So the least change is supported only for a change of metal. A single contact angle, fitted to all pairs, does better, at 0.60. Pairs that reacted in the laboratory were left out, though some are allowed here, such as Ti on MgO. The angle was not scored, and the height and the barrier are unchecked. Three pairs that were found later, on Y₂O₃ and BaTiO₃, were missed by 0.4 to 0.6 J/m², and leave those figures nearly as they are. Only 16 of the listed crystals were compared, so the rest are unchecked, as are films of Sb, Bi and compounds.", "properties": {"work of adhesion": {"bar": "missed, with an error in a change of 0.73 J/m² where at most 0.45 was allowed, and 73% of signs right where 80% were needed", "least_change_taken_as_resolved": "0.8 J/m²"}}, "failed": {"a work of adhesion's change between two substrates": "an error in a change of 0.68 J/m², against a bar of 0.45 and 0.60 for predicting no change"}}, "caution": "Some of these results are doubtful; see the notes after them.", "work_of_adhesion_J_per_m2": 0.31, "work_to_part_J_per_m2": 0.31, "work_to_part_before_sides_relax_J_per_m2": 0.36, "work_to_part_by_PET_MAD_J_per_m2": 0.2, "given_back_as_sides_relax_J_per_m2": {"film": 0.04, "ceramic": 0.01}, "contact_angle_degrees": 134, "metal_surface_energy_J_per_m2": 1.01, "ceramic_surface_energy_mean_of_both_faces_J_per_m2": 0.32, "first_layer_above_highest_ceramic_atom_angstrom": 3.15, "first_layer_to_nearest_ceramic_atom": {"Al–Br": {"least_angstrom": 2.71, "mean_angstrom": 4.03, "film_atoms": 14, "film_atoms_near_the_least": 2, "near_means_within_angstrom": 0.35}, "Al–K": {"least_angstrom": 3.41, "mean_angstrom": 4.11, "film_atoms": 14, "film_atoms_near_the_least": 3, "near_means_within_angstrom": 0.35}}, "in_the_top_angstrom_of_a_cell_of_the_bare_face": "1 Br and 1 K", "area_angstrom2": 90.6, "film_principal_strains": [-0.0069, -0.054], "angle_as_laid_between_film_shortest_in_plane_bond_and_face_shortest_repeat_degrees": 31.2, "k_mesh": [6, 2, 1], "electron_barrier_with_HSE06_edges_eV": 2.13, "ceramic_HSE06_gap_on_its_mesh_eV": 5.69, "barrier_range_over_the_middle_atoms_eV": 0.54, "barrier_definition": "The bulk's HSE06 conduction edge, lined up on the electrostatic potential at the slab's middle atoms, less the slab's r²SCAN+rVV10 Fermi level. The range is the span of those atoms' line-ups. That span is between single sites of a thin, relaxed slab, and isn't the mean's error. In 173 test designs the innermost atoms alone moved the mean by at most about 0.25 eV.", "crystals": ["KBr is indexed in Fm-3m, with a = 6.537 Å, as DFT relaxed it. It started from the Crystallography Open Database's entry 9008650, which PET-MAD relaxed first."], "structure_relaxed_by_PET_MAD": {"cell_angstrom": [[4.622, 0.0, 0.0], [0.0, 19.61, 0.0], [0.0, 0.0, 28.357]], "elements": ["Br", "Br", "Br", "K", "K", "K", "Br", "Br", "Br", "K", "K", "K", "Br", "Br", "Br", "K", "K", "K", "Br", "Br", "Br", "K", "K", "K", "Al", "Al", "Al", "Al", "Al", "Al", "Al", "Al", "Al", "Al", "Al", "Al", "Al", "Al", "Al", "Al", "Al", "Al", "Al", "Al", "Al", "Al", "Al", "Al", "Al", "Al", "Al", "Al", "Al", "Al", "Al", "Al", "Al", "Al", "Al", "Al", "Al", "Al", "Al", "Al", "Al", "Al", "Al", "Al", "Al", "Al", "Al", "Al", "Al", "Al", "Al", "Al", "Al", "Al", "Al", "Al"], "positions_angstrom": [[0.005, 3.266, 5.5], [0.005, 9.803, 5.5], [0.005, 16.339, 5.5], [4.619, 19.605, 5.529], [4.619, 6.532, 5.529], [4.619, 13.068, 5.529], [2.311, 0.0, 7.754], [2.311, 6.537, 7.754], [2.311, 13.073, 7.754], [2.311, 3.268, 7.754], [2.311, 9.805, 7.754], [2.311, 16.342, 7.754], [0.003, 3.304, 10.148], [-0.003, 9.775, 10.168], [-0.003, 16.421, 10.192], [0.005, 0.034, 10.129], [0.007, 6.561, 10.112], [0.005, 13.091, 10.134], [2.321, 19.763, 12.55], [2.326, 6.55, 12.534], [2.322, 13.095, 12.379], [2.32, 3.347, 12.414], [2.307, 9.918, 12.462], [2.307, 16.28, 12.496], [6.951, 8.997, 15.888], [4.649, 7.61, 15.859], [6.948, 11.847, 15.79], [4.637, 10.441, 15.79], [6.945, 14.682, 15.836], [4.635, 13.27, 15.848], [6.944, 17.522, 15.899], [4.632, 16.085, 15.787], [6.955, 20.241, 15.167], [4.639, 18.908, 15.878], [6.949, 23.061, 15.843], [4.645, 21.634, 15.792], [6.959, 25.865, 15.171], [4.642, 24.488, 15.81], [3.879, 9.056, 18.182], [6.192, 7.641, 18.195], [3.876, 11.857, 18.177], [6.186, 10.462, 18.176], [3.878, 14.67, 18.184], [6.19, 13.261, 18.192], [3.879, 17.47, 18.19], [6.185, 16.066, 18.186], [3.867, 20.28, 18.15], [6.193, 18.888, 18.203], [3.881, 23.068, 18.153], [6.195, 21.659, 18.154], [3.867, 25.861, 18.148], [6.195, 24.48, 18.162], [5.461, 9.064, 20.553], [3.15, 7.663, 20.553], [5.461, 11.865, 20.553], [3.15, 10.465, 20.553], [5.461, 14.667, 20.553], [3.15, 13.266, 20.553], [5.461, 17.468, 20.553], [3.15, 16.067, 20.553], [5.461, 20.27, 20.553], [3.15, 18.869, 20.553], [5.461, 23.071, 20.553], [3.15, 21.67, 20.553], [5.461, 25.872, 20.553], [3.15, 24.472, 20.553], [7.002, 9.064, 22.857], [4.691, 7.663, 22.857], [7.002, 11.865, 22.857], [4.691, 10.465, 22.857], [7.002, 14.667, 22.857], [4.691, 13.266, 22.857], [7.002, 17.468, 22.857], [4.691, 16.067, 22.857], [7.002, 20.27, 22.857], [4.691, 18.869, 22.857], [7.002, 23.071, 22.857], [4.691, 21.67, 22.857], [7.002, 25.872, 22.857], [4.691, 24.472, 22.857]]}, "structure_relaxed_by_DFT": {"cell_angstrom": [[4.622, 0.0, 0.0], [0.0, 19.61, 0.0], [0.0, 0.0, 28.357]], "elements": ["Br", "Br", "Br", "K", "K", "K", "Br", "Br", "Br", "K", "K", "K", "Br", "Br", "Br", "K", "K", "K", "Br", "Br", "Br", "K", "K", "K", "Al", "Al", "Al", "Al", "Al", "Al", "Al", "Al", "Al", "Al", "Al", "Al", "Al", "Al", "Al", "Al", "Al", "Al", "Al", "Al", "Al", "Al", "Al", "Al", "Al", "Al", "Al", "Al", "Al", "Al", "Al", "Al", "Al", "Al", "Al", "Al", "Al", "Al", "Al", "Al", "Al", "Al", "Al", "Al", "Al", "Al", "Al", "Al", "Al", "Al", "Al", "Al", "Al", "Al", "Al", "Al"], "positions_angstrom": [[0.005, 3.266, 5.5], [0.005, 9.803, 5.5], [0.005, 16.339, 5.5], [4.619, 19.605, 5.529], [4.619, 6.532, 5.529], [4.619, 13.068, 5.529], [2.311, 0.0, 7.754], [2.311, 6.537, 7.754], [2.311, 13.073, 7.754], [2.311, 3.268, 7.754], [2.311, 9.805, 7.754], [2.311, 16.342, 7.754], [0.003, 3.299, 10.11], [0.001, 9.773, 10.118], [0.0, 16.39, 10.106], [0.005, 0.018, 10.141], [0.006, 6.547, 10.12], [0.001, 13.094, 10.103], [2.32, 19.674, 12.462], [2.324, 6.517, 12.488], [2.313, 13.104, 12.305], [2.316, 3.258, 12.326], [2.312, 9.907, 12.347], [2.311, 16.33, 12.337], [6.957, 9.01, 15.754], [4.647, 7.616, 15.706], [6.955, 11.82, 15.687], [4.646, 10.423, 15.629], [6.955, 14.637, 15.712], [4.643, 13.23, 15.697], [6.957, 17.439, 15.755], [4.646, 16.035, 15.626], [6.958, 20.236, 15.398], [4.645, 18.84, 15.714], [6.956, 23.058, 15.735], [4.646, 21.641, 15.644], [6.961, 25.85, 15.189], [4.648, 24.459, 15.658], [3.888, 9.033, 18.088], [6.194, 7.616, 18.102], [3.879, 11.826, 18.093], [6.189, 10.434, 18.093], [3.883, 14.644, 18.095], [6.191, 13.235, 18.114], [3.888, 17.437, 18.096], [6.19, 16.039, 18.094], [3.865, 20.252, 18.07], [6.193, 18.857, 18.104], [3.886, 23.044, 18.073], [6.191, 21.633, 18.073], [3.863, 25.836, 18.064], [6.192, 24.456, 18.08], [5.438, 9.035, 20.442], [3.127, 7.634, 20.442], [5.438, 11.836, 20.442], [3.127, 10.436, 20.442], [5.438, 14.638, 20.442], [3.127, 13.237, 20.442], [5.438, 17.439, 20.442], [3.127, 16.038, 20.442], [5.438, 20.24, 20.442], [3.127, 18.84, 20.442], [5.438, 23.042, 20.442], [3.127, 21.641, 20.442], [5.438, 25.843, 20.442], [3.127, 24.443, 20.442], [6.978, 9.035, 22.746], [4.667, 7.634, 22.746], [6.978, 11.836, 22.746], [4.667, 10.436, 22.746], [6.978, 14.638, 22.746], [4.667, 13.237, 22.746], [6.978, 17.439, 22.746], [4.667, 16.038, 22.746], [6.978, 20.24, 22.746], [4.667, 18.84, 22.746], [6.978, 23.042, 22.746], [4.667, 21.641, 22.746], [6.978, 25.843, 22.746], [4.667, 24.442, 22.746]]}, "notes_on_the_results": {"warnings": ["To fit the cell, the film's area is reduced by over 5%. The metal's surface energy is that strained film's. The comparison with measurements used unstrained ones, so it doesn't test this one.", "The work to part, the contact angle and any cap on the work of adhesion are the strained film's too. A thick film or a drop would shed the strain, and its values would need a less strained cell."]}, "run_times": ["search of a film's placings with PET-MAD (80 atoms): 66 s on 16 vCPUs (AMD EPYC).", "r²SCAN+rVV10 relaxation of a slab, 5 runs (24 to 80 atoms): 19 to 150 s each on 16 vCPUs (AMD EPYC, Intel Xeon).", "r²SCAN+rVV10 relaxation of a joined cell (80 atoms): 157 s on 16 vCPUs (Intel Xeon).", "r²SCAN+rVV10 relaxation of a bare slab, 2 runs (24 atoms): 30 to 40 s each on 16 vCPUs (AMD EPYC, Intel Xeon).", "r²SCAN+rVV10 relaxation of a bare film in the DFT code, 2 runs (56 atoms): 60 to 127 s each on 16 vCPUs (Intel Xeon).", "r²SCAN+rVV10 single point of a crystal (2 atoms): 4 s on 16 vCPUs (AMD EPYC).", "HSE06 single point of a crystal (2 atoms): 8 s on 16 vCPUs (AMD EPYC).", "r²SCAN+rVV10 single point of a joined cell (80 atoms): 22 s on 16 vCPUs (Intel Xeon).", "r²SCAN+rVV10 relaxation of a metal's crystal and slab, 4 runs (8 atoms): 9 to 29 s each on 16 vCPUs (AMD EPYC, Intel Xeon)."]}